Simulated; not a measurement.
{"formula": "Zr3PdAl3Si2", "space_group": "P-62m", "property": "relaxed structure and formation energy", "method": {"name": "r²SCAN", "program": "dft", "known_error": "On alloys and other crystals with few anions or none in our tests, it missed measured formation enthalpies by 0.05 eV per atom and volumes by 1.5% on average. Its competing phases and elements may have used any of our builds. Put on one zero, their energies agreed within 0.13 meV per atom in nine of ten, but about one magnetic run in fifty ended in another state."}, "notes": ["A learned potential took the relaxation's first steps, and DFT finished it. No distortion of lower symmetry was looked for, except any that an order of spins or orbitals brings, so the crystal may be unstable against one.", "The hull is built from a list of measured and predicted phases of these elements, in the same method. Most of those were relaxed by a learned potential and then loosely by DFT, which in a few left the potential's cell as it was.", "In our tests the cohesive energies of 22 transition metals missed by 0.4 eV per atom on average, and a compound carries its elements' errors in proportion.", "The states at the Fermi level are averaged over about 0.1 eV.", "Our list of phases has no other structure of this formula, so none was compared."], "caution": "Some of these results are doubtful; see the notes after them.", "structure": {"cell": {"a": 6.715, "c": 3.909}, "sites": [["Zr", "3f", 0.4213, 0, 0], ["Pd", "1a", 0, 0, 0], ["Al", "3g", 0.7541, 0, 0.5], ["Si", "2d", "1/3", "2/3", 0.5]], "relaxed_in": "r²SCAN", "before_relaxation": {"source": "a calculated one from the Alexandria database", "space_group": "P-62m", "cell": {"a": 6.73, "c": 3.937}, "sites": [["Zr", "3f", 0.4249, 0, 0], ["Pd", "1a", 0, 0, 0], ["Al", "3g", 0.7537, 0, 0.5], ["Si", "2d", "1/3", "2/3", 0.5]]}}, "values": {"formation_energy_eV_per_atom": -0.77, "energy_above_hull_meV_per_atom": 76, "cohesive_energy_eV_per_atom": 5.36, "band_gap_eV": 0.0, "states_at_fermi_level_per_eV_per_atom": 0.58, "unenhanced_sommerfeld_coefficient_mJ_per_K2_per_mol_of_atoms": 1.36, "density_g_per_cm3": 5.63, "volume_Å3_per_atom": 16.96, "magnetic_order": "ferromagnetic", "kind_of_order_is_decided_in_this_method": false, "net_moment_μB_per_formula_unit": 0.49, "dimensions_of_bonding": 3, "is_polar": false, "nearest_neighbours_Å": {"Pd–Al": 2.56, "Al–Si": 2.58, "Zr–Si": 2.8}, "neighbours": {"Zr": "4 Si at 2.80 Å, 1 Pd at 2.83 Å, 6 Al (2 at 2.97 and 4 at 3.14 Å) and 4 Zr at 3.48 Å", "Pd": "6 Al at 2.56 Å and 3 Zr at 2.83 Å", "Al": "2 Pd at 2.56 Å, 2 Si at 2.58 Å, 2 Al at 2.86 Å and 6 Zr (2 at 2.97 and 4 at 3.14 Å)", "Si": "3 Al at 2.58 Å and 6 Zr at 2.80 Å"}, "shortest_distances_of_other_pairs_Å": {"Si–Si": 3.88, "Pd–Pd": 3.91}, "lowest_mixture_of_other_formulas": [{"formula": "ZrSi", "space_group": "Cmcm", "share_of_atoms": 0.444, "formation_energy_eV_per_atom": -0.98, "structure_is_from": "the Materials Project"}, {"formula": "Zr6Pd7Al16", "space_group": "Fm-3m", "share_of_atoms": 0.248, "formation_energy_eV_per_atom": -0.799, "structure_is_from": "the Materials Project"}, {"formula": "ZrAl2", "space_group": "P6_3/mmc", "share_of_atoms": 0.179, "formation_energy_eV_per_atom": -0.607, "structure_is_from": "the Materials Project"}, {"formula": "Pd2Al3", "space_group": "P-3m1", "share_of_atoms": 0.128, "formation_energy_eV_per_atom": -0.804, "structure_is_from": "the Materials Project"}], "energy_above_that_mixture_meV_per_atom": 76}, "notes_on_the_results": {"notes": ["The formation energy is relative to ω-Zr (lower in r²SCAN than its usual form), fcc Pd (ferromagnetic in r²SCAN, unlike the real metal; the moments lower that metal by about 10 meV per Pd atom), fcc Al and diamond Si.", "The magnetic order is undecided, since the lowest states are too close to rank with confidence. DFT often gives a metal weak moments that the real one lacks, so this one's may not be real."]}, "run_times": {"relaxation_and_ground_state": ["The learned potential PET-MAD, first guess at the structure, which DFT may not use (9 atoms): 10 s on 4 vCPUs (AMD EPYC).", "r²SCAN single point, 11 runs: from 11 s (9 atoms, 243 k-points, spin-polarised, light settings) to 33 s (18 atoms, 135 k-points, spin-polarised, light settings) on 4 vCPUs, summing to 3.4 min.", "r²SCAN single point, 3 runs (18 atoms, spin-polarised, light settings): from 32 s (162 k-points) to 49 s (180 k-points) on 16 vCPUs (AMD EPYC), summing to 1.9 min.", "r²SCAN relaxation (9 atoms, 360 k-points, spin-polarised, 5 steps): 14 s on 16 vCPUs (AMD EPYC).", "r²SCAN single point with band energies (9 atoms, 832 k-points, bands at 144 k-points, spin-polarised): 21 s on 16 vCPUs (AMD EPYC).", "Together these used 54 vCPU-minutes."]}}